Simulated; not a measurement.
{"formula": "La4SnBi2", "space_group": "I-42d", "property": "surface energy and work function", "of": {"face": "(0 0 1)", "terminations": ["2 La, with Sn at 0.50 Å beneath it as cut", "2 Bi, with 2 La at 0.73 Å beneath it as cut"]}, "method": {"name": "r²SCAN+rVV10 on a slab", "program": "dft", "known_error": "In our r²SCAN tests on four faces of Fe and Ni, work functions were 0.25 to 1.0 eV too low, and Fe's mean surface energy matched measurement; other magnets' are untested."}, "notes": ["The slab was started in the crystal's magnetic order, and no other was tried at the face.", "The surface stress is rough: in our test on one face of a metal, it went from 0.8 to 1.9 N/m with the mesh and the thickness.", "The cut breaks 12.5 La–Bi (3.27 to 3.56 Å), 4.2 La–La (3.71 to 3.84 Å) and 4.2 La–Sn (3.53 Å) bonds per nm², for the two new faces together.", "The slab's two sides differ, so its energy and stress are their means, and any pair of numbers is in the order of the terminations.", "The slab is bare and stoichiometric. A learned potential (PET-OMat) chose its cut and starting positions, from which r²SCAN+rVV10 relaxed it, with its middle held. A reconstruction may have been missed, and no other thickness was tried.", "The values leave out spin–orbit coupling."], "caution": "The crystal's structure or ground state is in some doubt; see the notes after the results.", "structure": {"cell": {"a": 9.815, "c": 9.87}, "sites": [["La", "16e", 0.069, 0.1826, 0.3006], ["Sn", "4a", 0, 0, 0], ["Bi", "8d", 0.3783, 0.25, 0.125]], "relaxed_in": "r²SCAN+rVV10", "starting_structure": "a calculated one from the Materials Project", "slab": {"atoms": 42, "thickness_A": 14.8, "surface_cell": {"a": 9.81, "b": 9.81, "gamma": 90.0}}}, "values": {"mean_surface_energy_J_per_m2": 0.99, "work_function_eV": [2.94, 3.6], "mean_tensile_surface_stress_averaged_over_directions_N_per_m": 0.5, "outer_atoms_move_out_from_slab_middle_A": [{"La": -0.26}, {"Bi": -0.2}]}, "ground_state": {"method": "r²SCAN+rVV10", "program": "dft", "energy_above_hull_meV_per_atom": 7, "magnetic_order": "ferromagnetic"}, "notes_on_the_results": {"notes": ["Another cut of this face gives 0.94 J/m², as the mean of its two sides.", "Another cut of this face gives 1.0 J/m².", "The remaining notes are on the crystal's structure and ground state.", "DFT often gives a metal weak moments that the real one lacks, so this one's may not be real."]}, "run_times": {"this_property": ["The learned potential PET-OMat, first guess at the structure, which DFT may not use (14 atoms): 7 s on 4 vCPUs (Intel Xeon).", "The learned potential PET-OMat, screening and relaxations of candidate slabs, 4 runs (at most 96 atoms): from 48 s (1 face) to 2.3 min (12 faces) on 16 vCPUs, summing to 5.2 min.", "r²SCAN+rVV10 relaxation in a fixed cell, 5 runs (spin-polarised, cell with vacuum): from 4.3 min (42 atoms, 16 k-points, 5 steps) to 19 min (42 atoms, 16 k-points, 6 steps) on 16 vCPUs, summing to 41 min.", "r²SCAN+rVV10 relaxation in a fixed cell, 3 runs (56 atoms, 15 k-points, spin-polarised, cell with vacuum, 5 steps): 4.5 to 16 min each on 32 vCPUs, summing to 28 min.", "r²SCAN+rVV10 single point, 7 runs (spin-polarised): from 3.4 min (14 atoms, 490 k-points) to 17 min (42 atoms, 36 k-points, cell with vacuum) on 16 vCPUs, summing to 54 min.", "r²SCAN+rVV10 single point (14 atoms, 490 k-points, spin-polarised): 10 s on one H100 GPU.", "r²SCAN+rVV10 single point, 5 runs (spin-polarised): from 5.2 min (28 atoms, 280 k-points) to 10 min (56 atoms, 28 k-points, cell with vacuum) on 32 vCPUs, summing to 40 min.", "Together these used 63 vCPU-hours and 10 s of an H100.", "These runs were for 8 cuts of its faces together."]}}